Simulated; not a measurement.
{"formula": "MnHf4(PO4)6", "space_group": "R-3", "property": "relaxed structure and formation energy", "method": {"name": "r²SCAN+U (U = 1.7 eV on Mn)", "program": "dft", "known_error": "On oxides and halides with a U in our tests, it missed measured formation enthalpies by 0.03 eV per atom and volumes by 1% on average. Its competing phases and elements may have used one too. Put on one zero, their energies agreed within 0.13 meV per atom in nine of ten, but about one magnetic run in fifty ended in another state."}, "notes": ["A learned potential took the relaxation's first steps, and DFT finished it. No distortion of lower symmetry was looked for, except any that an order of spins or orbitals brings, so the crystal may be unstable against one.", "The values with spin–orbit coupling rest on a further run, with no atom moved and the spins started along c. All the others leave it out.", "The hull is built from a list of measured and predicted phases of these elements, in the same method. Most of those were relaxed by a learned potential and then loosely by DFT, which in a few left the potential's cell as it was.", "The energies of the metals with a U, and of O₂, F₂ and Cl₂, each have a shift that is fitted to measured formation enthalpies.", "A label such as Hf1 counts that element's sites, in the structure's order.", "The formation energy is relative to Mn's fitted energy, hcp Hf, black P (measured enthalpies usually start from red P or else from white P, which lies higher) and O₂'s fitted energy.", "Our list of phases has no other structure of this formula, so none was compared.", "In our tests on oxides of divalent Mn or Ni, the gap in r²SCAN with a U was mostly too narrow, by up to 1.8 eV.", "r²SCAN+U can choose the wrong magnetic order, or give one to a crystal that really has none."], "caution": "Some of these results are doubtful; see the notes after them.", "structure": {"cell": {"a": 8.858, "c": 21.72}, "sites": [["Mn", "3a", 0, 0, 0], ["Hf", "6c", 0, 0, 0.1468], ["Hf", "6c", 0, 0, 0.3658], ["P", "18f", 0.0118, 0.295, 0.7462], ["O", "18f", 0.0157, 0.199, 0.8046], ["O", "18f", 0.0209, 0.2041, 0.4159], ["O", "18f", 0.0173, 0.1984, 0.6894], ["O", "18f", 0.0285, 0.8424, 0.9222]], "relaxed_in": "r²SCAN+U (U = 1.7 eV on Mn)", "before_relaxation": {"source": "a guess, made by putting other elements into another crystal's structure, and relaxing or resizing it with learned potentials", "space_group": "R-3", "cell": {"a": 8.835, "c": 21.69}, "sites": [["Mn", "3a", 0, 0, 0], ["Hf", "6c", 0, 0, 0.1466], ["Hf", "6c", 0, 0, 0.3656], ["P", "18f", 0.013, 0.2946, 0.7463], ["O", "18f", 0.0132, 0.1984, 0.8052], ["O", "18f", 0.0224, 0.2059, 0.4144], ["O", "18f", 0.0236, 0.1992, 0.6902], ["O", "18f", 0.0294, 0.8432, 0.9218]]}}, "values": {"formation_energy_eV_per_atom": -3.039, "energy_above_hull_meV_per_atom": 0, "band_gap_eV": 4.92, "gap_is_direct": false, "least_direct_gap_eV": 4.94, "density_g_per_cm3": 4.52, "volume_Å3_per_atom": 14.06, "magnetic_order": "ferromagnetic", "kind_of_order_is_decided_in_this_method": false, "net_moment_μB_per_formula_unit": 5.0, "formation_energy_with_spin_orbit_eV_per_atom": -3.037, "band_gap_with_spin_orbit_eV": 4.91, "dimensions_of_bonding": 3, "is_polar": false, "nearest_neighbours_Å": {"P–O": 1.51, "Hf–O": 2.0, "Mn–O": 2.28}, "neighbours": {"Mn": "6 O at 2.28 Å", "Hf1 and Hf2": "6 O at 2.00 to 2.15 Å [HfO₆ octahedron, angles 77 to 101°]", "P": "4 O at 1.51 to 1.56 Å", "O1, O2 and O3": "1 P at 1.51 to 1.54 Å and 1 Hf at 2.00 to 2.07 Å (P–O–Hf 145 to 160°)", "O4": "1 P at 1.56 Å, 1 Hf at 2.15 Å and 1 Mn at 2.28 Å"}, "shortest_distances_of_other_pairs_Å": {"Mn–Hf": 3.19}, "lowest_mixture_of_other_formulas": [{"formula": "Hf2O(PO4)2", "space_group": "C2/m", "share_of_atoms": 0.557, "formation_energy_eV_per_atom": -3.223, "structure_is_from": "the Materials Project"}, {"formula": "HfP2O7", "space_group": "P2_1/c", "share_of_atoms": 0.286, "formation_energy_eV_per_atom": -2.99, "structure_is_from": "the Materials Project"}, {"formula": "Mn2P2O7", "space_group": "C2/m", "share_of_atoms": 0.157, "formation_energy_eV_per_atom": -2.459}], "energy_above_that_mixture_meV_per_atom": -3}, "notes_on_the_results": {"notes": ["Through its 6 O, Mn shares faces with 2 Hf, and corners with 6 P. Through its 6 O, Hf1 shares a face with 1 Mn, and corners with 6 P. Through its 6 O, Hf2 shares corners with 6 P. Through its 4 O, P shares corners with 1 Mn and 4 Hf.", "The relaxed crystal is itself among the listed phases, one built by analogy with a form of MnZr₄P₆O₂₄.", "The magnetic order is undecided, since the lowest states are too close to rank with confidence. The spins lie 8.9 Å or more apart and hardly couple, so they would be paramagnetic at all but the lowest temperatures.", "The gap depends on the order: in r²SCAN+U and on the same k-points, another state, with opposed spins and no net moment, has a gap that is 0.05 eV wider.", "Occupations of the d shells' natural orbitals, out of 1 for each spin, with U = 1.7 eV on Mn: Mn, majority 1.00 × 2, 0.99 × 3 and minority 0.07 × 2, 0.02, 0.01 × 2.", "The band gap is indirect, from Γ to the zone-boundary point k = (0, 0, 1.5). Both edges of the gap belong to the minority spin. The least direct gap within one spin lies at the zone-boundary point k = (0, 0, 1.5). Here k is in the reciprocal axes of the conventional cell."]}, "run_times": {"relaxation_and_ground_state": ["The learned potential PET-OMat, first guess at the structure, which DFT may not use (35 atoms): 10 s on 4 vCPUs (AMD EPYC).", "r²SCAN+U single point, 8 runs (spin-polarised): from 10 s (35 atoms, 3×3×3 k-mesh, light settings) to 45 s (70 atoms, 16 k-points, light settings) on 16 vCPUs (AMD EPYC), summing to 3.5 min.", "r²SCAN+U relaxation (35 atoms, 3×3×3 k-mesh, spin-polarised, 6 steps): 25 s on 16 vCPUs (AMD EPYC).", "r²SCAN+U single point with band energies, 4 runs (35 atoms, spin-polarised): from 16 s (16 k-points, bands at 16 k-points) to 54 s (98 k-points, bands at 45 k-points) on 16 vCPUs, summing to 2.3 min.", "r²SCAN+U+SOC single point with band energies (35 atoms, 16 k-points, bands at 16 k-points): 3.8 min on 16 vCPUs (AMD EPYC).", "Together these used 2.7 vCPU-hours."]}}